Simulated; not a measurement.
{"formula": "Ag2Te", "space_group": "P-3m1", "property": "electric field gradients and quadrupole couplings", "method": {"name": "r²SCAN+rVV10", "program": "dft", "known_error": "In our tests on 74 crystals, 83 quadrupole couplings of various elements lay typically 10% from the measured ones, and within 25% four times in five, though small ones can be far off."}, "notes": ["The gradients are for atoms at rest. Vzz is the tensor's principal value of largest size. A site's number counts its element's sites in the structure's order.", "Spin–orbit coupling is left out, which can move the gradients at and beside Te. In our tests it moved some heavy elements' by next to nothing, and Bi's in Bi₂Se₃ by over half.", "The remaining notes are on the crystal's structure and ground state.", "r²SCAN+rVV10 puts Cu's and Ag's filled d levels too high, so such a compound's gap is typically 0.6 to 1.1 eV too narrow, and can close.", "With spin–orbit coupling a gap in r²SCAN+rVV10 is usually too narrow, so it needn't be nearer the real one than the gap without."], "structure": {"cell": {"a": 4.694, "c": 7.403}, "sites": [["Ag", "2c", 0, 0, 0.2078], ["Ag", "2d", "1/3", "2/3", 0.0799], ["Te", "2d", "1/3", "2/3", 0.6963]], "relaxed_in": "r²SCAN+rVV10", "starting_structure": "a calculated one from the Alexandria database"}, "values": {"sites": {"Ag1": {"Vzz_1e21_V_per_m2": 11.1, "asymmetry": 0.0, "Vzz_axis": "along c (towards a neighbouring Ag)"}, "Ag2": {"Vzz_1e21_V_per_m2": -2.11, "asymmetry": 0.01, "Vzz_axis": "along c (towards a neighbouring Te)"}, "Te": {"Vzz_1e21_V_per_m2": 9.74, "asymmetry": 0.01}}}, "ground_state": {"method": "r²SCAN+rVV10", "program": "dft", "energy_above_hull_meV_per_atom": 15, "magnetic_order": "none"}, "notes_on_the_results": {"notes": ["By Löwdin's projections, Ag1's d orbitals hold 9.88 electrons, and dxy + dx²−y² − (dxz + dyz)/2 − dz² is −0.02, with z along the axis of Vzz; Ag2's d orbitals hold 9.90 electrons, and dxy + dx²−y² − (dxz + dyz)/2 − dz² is +0.01, with z along the axis of Vzz. These counts move charge from anions to cations, so they compare only between sites with like neighbours, and to about 0.03 electron. A positive imbalance makes Vzz more positive, but uneven p orbitals, which aren't counted, often outweigh it.", "The remaining notes are on the crystal's structure and ground state.", "The crystal's relaxation began in space group C2/m with 6 atoms in the primitive cell, and ended within 0.03 Å of the higher symmetry of space group P-3m1.", "The crystal lies 15 meV per atom above another structure of this formula, a measured one (COD 2001429) in space group P2_1/c."]}, "run_times": {"this_property": ["r²SCAN+rVV10 single point with electric field gradients (6 atoms, 300 k-points): 24 s on 4 vCPUs (Intel Xeon).", "r²SCAN+rVV10 single point (6 atoms, 300 k-points): 33 s on 4 vCPUs (Intel Xeon).", "Together these used 3.8 vCPU-minutes."]}}